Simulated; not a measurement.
{"formula": "Ni2CuB", "space_group": "C2/m", "property": "electric field gradients and quadrupole couplings", "method": {"name": "r²SCAN", "program": "our DFT code", "known_error": "In our tests on 74 crystals, 83 quadrupole couplings of various elements lay typically 10% from the measured ones, and within 25% four times in five, though small ones can be far off."}, "notes": ["The gradients are for atoms at rest. Vzz is the tensor's principal value of largest size. A coupling is the size of eQVzz/h, for the isotope's tabulated quadrupole moment Q (Stone, IAEA, INDC(NDS)-0833, 2021). A site's number counts its element's sites in the structure's order."], "caution": "Some of these results are doubtful; see the notes after them.", "values": {"sites": {"Ni1": {"Vzz_1e21_V_per_m2": -1.9, "asymmetry": 0.73, "isotope": "61Ni", "quadrupole_coupling_size_MHz": 7.45, "highest_NQR_line_MHz": 4.04}, "Ni2": {"Vzz_1e21_V_per_m2": -2.73, "asymmetry": 0.19, "isotope": "61Ni", "quadrupole_coupling_size_MHz": 10.7, "highest_NQR_line_MHz": 5.37}, "Cu": {"Vzz_1e21_V_per_m2": 1.06, "asymmetry": 0.67, "Vzz_axis": "along b", "isotope": "63Cu", "quadrupole_coupling_size_MHz": 5.65, "highest_NQR_line_MHz": 3.03}, "B": {"Vzz_1e21_V_per_m2": 0.22, "asymmetry": 0.03, "isotope": "11B", "quadrupole_coupling_size_MHz": 0.212, "highest_NQR_line_MHz": 0.106}}}, "structure": {"cell": {"a": 9.45, "b": 2.759, "c": 5.842, "beta": 93.6}, "sites": [["Ni", "4i", 0.0393, 0, 0.2991], ["Ni", "4i", 0.2314, 0, 0.666], ["Cu", "4i", 0.3682, 0, 0.0327], ["B", "4i", 0.4061, 0, 0.4447]], "relaxed_in": "r²SCAN", "starting_structure": "a calculated one from the Alexandria database"}, "ground_state": {"method": "r²SCAN", "program": "our DFT code", "energy_above_hull_meV_per_atom": 43, "magnetic_order": "none"}, "notes_on_the_results": {"notes": ["By Löwdin's projections, Cu's d orbitals hold 9.75 electrons, and dxy + dx²−y² − (dxz + dyz)/2 − dz² is −0.02, with z along the axis of Vzz. These counts move charge from anions to cations, so they compare only between sites with like neighbours, and to about 0.03 electron. A positive imbalance makes Vzz more positive, but uneven p orbitals, which aren't counted, often outweigh it.", "The gradient at Ni1 and Ni2 is less sure than the known error says. In our repeats of gradients over 0.3 × 10²¹ V/m² that passed our other checks, our DFT code's and VASP's sizes differed by over a quarter at 17 of 48 sites of Ni and 12 of 44 of Ir, against 4% of all others.", "At Ni1, Ni2 and B, a coarser mesh of k-points may change the gradient by up to a quarter, or by 0.04 × 10²¹ V/m² where it is small."]}, "run_times": {"this_property": ["Our DFT code, r²SCAN single point with electric field gradients, 2 runs (8 atoms): 20 s (2,400 k-points) and 41 s (5,400 k-points) on 16 vCPUs (AMD EPYC).", "Our DFT code, r²SCAN single point (8 atoms, 1,152 k-points): 17 s on 16 vCPUs (AMD EPYC).", "Together these used 21 vCPU-minutes."]}}